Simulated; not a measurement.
{"title": "In dissolved in TiB₂", "series": ["Guests in TiB₂, between the sites", "Guests in TiB₂, on the B site", "Guests in TiB₂, on the Ti site", "In in conducting borides, oxides and phosphides, between the sites", "In in conducting borides, oxides and phosphides, on a metal's site", "In in conducting borides, oxides and phosphides, on a non-metal's site"], "method": "Plane-wave PAW DFT in our DFT code, in a neutral periodic cell of the ideal crystal, of fixed size, at 0 K, with no zero-point energy or spin–orbit coupling. The learned potential PET-OMat-S 1.0 proposed starting structures, and gives none of the values. r²SCAN relaxed them with quicker settings: a 2×2×2 k-mesh, a smearing of 0.2 eV, coarser grids, larger cores for a host's late metals, and plane waves that fade out around 390 eV. r²SCAN's energies are single points at those structures, on a 6×6×5 mesh (interpolated from a coarser one) with that cutoff at 390 eV and a search for lower electronic and magnetic states, and are extrapolated from a smearing of 0.1 eV to none. PBEsol, RPBE and optB86b-vdW gave single points on the coarse mesh, with spin only where r²SCAN has moments and with those structures stretched to each one's own lattice, and take r²SCAN's correction for the mesh.", "definitions": "A solution energy is that of putting one guest atom in the crystal, and is positive where that costs energy. The guest comes from body-centred tetragonal In. A removed host atom goes to a reservoir at either of two limits. Each is where the host meets that pure element (hexagonal close-packed Ti; α-rhombohedral B) or, if that comes first, where the other element's vacancies cost nothing. Each method has its own limits, which are named as in r²SCAN. These are outer bounds, which ignore antisites, the host's other compounds and any that the guest would form. A relaxation volume is by how much the defect would swell the crystal at a fixed shape (which the bulk modulus also assumes), from the cell's pressure. The strain energy is roughly what that swelling would take off the solution energy, and hasn't been taken off. A route's highest saddle includes the making of any vacancy, and so is its activation energy in equilibrium, along its easiest direction. Routes and sites that aren't listed aren't compared, and may be lower.", "known_errors": "These solution energies haven't been checked against measurements. Interstitials' barriers in compounds haven't been checked against measurements. In compounds, activation energies were on average 51% off the measured ones, and 9 of 10 were too high. That misses our mark for the values. In tests, a final mesh 1.6 times as dense moved 9 solution energies by 0.03 eV on average (0.9% of their size, and 0.06 eV at most). Cells of twice the size moved 15 solution energies by 0.05 eV on average (1.4% of their size, and 0.19 eV at most). VASP in our DFT code's place moved 9 solution energies by 0.01 eV on average (0.3% of their size, and 0.03 eV at most).", "doubts": ["Some of these results are doubtful; see the notes after them."], "host": {"name": "TiB₂", "structure": "AlB₂ type", "space_group": "P6/mmm (191)", "r²SCAN lattice constants, Å": [3.025, 3.025, 3.222], "r²SCAN bulk modulus, GPa": 263, "supercell": "192 sites, at least 12.1 Å from their images", "formation energy, eV per atom": {"r²SCAN": -1.12, "PBEsol": -1.13, "RPBE": -1.04, "optB86b-vdW": -1.1}, "r²SCAN mean Bader charges, e": {"Ti": 1.54, "B": -0.77}, "r²SCAN chemical potentials, in eV from the pure elements'": {"Ti-rich": {"Ti": 0.0, "B": -1.68}, "B-rich": {"Ti": -3.36, "B": 0.0}}}, "sites": {"on the Ti site": {"solution energy, eV": {"against pure Ti": {"r²SCAN": 6.91, "PBEsol": 6.93, "RPBE": 6.79, "optB86b-vdW": 6.9}, "Ti-rich": {"r²SCAN": 6.91, "PBEsol": 6.93, "RPBE": 6.79, "optB86b-vdW": 6.9}, "B-rich": {"r²SCAN": 3.55, "PBEsol": 3.54, "RPBE": 3.68, "optB86b-vdW": 3.61}}, "agreement": "r²SCAN, PBEsol, RPBE and optB86b-vdW put its value against pure Ti from 6.79 to 6.93 eV, a spread of 2% of r²SCAN's value.", "in r²SCAN": {"guest's nearest atoms' distances, Å": {"B": [2.44, 2.44, 2.44, 2.44, 2.44, 2.44, 2.44, 2.44, 2.44, 2.45, 2.45, 2.45], "Ti": [3.02, 3.02, 3.02, 3.02, 3.02, 3.02]}, "guest's Bader charge, e": 1.25, "guest's Bader volume, Å³": 11.4, "guest's moment, μB": 0.0, "relaxation volume, Å³": 6.6, "those distances in the perfect crystal, Å": {"B": [2.38, 2.38, 2.38, 2.38, 2.38, 2.38, 2.38, 2.38, 2.38, 2.38, 2.38, 2.38], "Ti": [3.02, 3.02, 3.02, 3.02, 3.02, 3.02]}, "guest's distance from the site, Å": 0.0, "largest move of a host atom, Å": 0.08, "strain energy of the fixed cell, eV": 0.02, "atoms around the guest (x y z from it, Å)": "B 0.00 -1.77 -1.69; B 0.00 -1.77 1.69; B -1.53 -0.88 -1.69; B -1.53 -0.88 1.69; B -1.53 0.89 1.69; B 1.53 -0.88 -1.69; B -1.53 0.89 -1.69; B 1.53 -0.88 1.69; B 0.00 1.77 1.69; B 1.53 0.89 1.69; B 0.00 1.77 -1.69; B 1.53 0.89 -1.69; Ti -1.51 -2.62 0.00; Ti -3.02 0.00 0.00; Ti 1.51 -2.62 0.00; Ti 3.02 0.00 0.00; Ti 1.51 2.62 0.00; Ti -1.51 2.62 0.00; Ti 0.00 0.00 3.28; Ti 0.00 0.00 -3.28"}}, "on the B site": {"solution energy, eV": {"against pure B": {"r²SCAN": 8.73, "PBEsol": 8.58, "RPBE": 8.65, "optB86b-vdW": 8.57}, "Ti-rich": {"r²SCAN": 7.05, "PBEsol": 6.88, "RPBE": 7.1, "optB86b-vdW": 6.92}, "B-rich": {"r²SCAN": 8.73, "PBEsol": 8.58, "RPBE": 8.65, "optB86b-vdW": 8.57}}, "agreement": "r²SCAN, PBEsol, RPBE and optB86b-vdW put its value against pure B from 8.57 to 8.73 eV, a spread of 2% of r²SCAN's value.", "in r²SCAN": {"guest's nearest atoms' distances, Å": {"B": [2.03, 2.03, 2.03], "Ti": [2.52, 2.52, 2.52, 2.52, 2.52, 2.52]}, "guest's Bader charge, e": -0.49, "guest's Bader volume, Å³": 15.0, "guest's moment, μB": 0.0, "relaxation volume, Å³": 19.5, "those distances in the perfect crystal, Å": {"B": [1.75, 1.75, 1.75]}, "guest's distance from the site, Å": 0.0, "largest move of a host atom, Å": 0.29, "strain energy of the fixed cell, eV": 0.19, "atoms around the guest (x y z from it, Å)": "B 0.00 -2.03 0.00; B 1.76 1.02 0.00; B -1.76 1.02 0.00; Ti -1.61 -0.93 1.70; Ti -1.61 -0.93 -1.70; Ti 1.61 -0.93 1.70; Ti 0.00 1.86 1.70; Ti 1.61 -0.93 -1.70; Ti 0.00 1.86 -1.70; B -3.09 0.00 0.00; B 1.55 -2.67 0.00; B -1.55 -2.67 0.00; B 3.09 0.00 0.00; B 1.54 2.67 0.00; B -1.54 2.67 0.00; B 0.00 0.00 3.21; B 0.00 0.00 -3.21"}}, "added, as an interstitial": {"solution energy, eV": {"r²SCAN": 13.73, "PBEsol": 13.35, "RPBE": 13.39, "optB86b-vdW": 13.34}, "agreement": "r²SCAN, PBEsol, RPBE and optB86b-vdW put it from 13.34 to 13.73 eV, a spread of 3% of r²SCAN's value.", "in r²SCAN": {"form": "The guest is on a site of B, 0.04 Å from its centre. An atom of B (2.7 Å from the guest) lies off the sites, 1.74 Å from an atom of B.", "guest's nearest atoms' distances, Å": {"B": [2.05, 2.05, 2.07], "Ti": [2.52, 2.52, 2.53, 2.54, 2.55, 2.55]}, "guest's Bader charge, e": -0.39, "guest's Bader volume, Å³": 14.8, "guest's moment, μB": 0.0, "relaxation volume, Å³": 28.1, "atoms around the guest (x y z from it, Å)": "B -1.79 0.99 -0.01; B -0.01 -2.05 -0.01; B 1.84 0.95 0.04; Ti -0.03 1.83 -1.72; Ti 1.62 -0.94 1.69; Ti 1.60 -0.97 -1.69; Ti -1.62 -0.97 -1.70; Ti -1.64 -0.96 1.70; Ti -0.43 1.84 1.71; B 1.47 1.66 1.59; B 1.53 2.62 0.02; B -1.60 2.66 -0.06; B 1.54 -2.69 0.00; B -3.10 -0.05 -0.02; B -1.55 -2.70 0.00; B 3.15 -0.06 -0.04; B -0.01 -0.04 -3.22; B -0.06 -0.04 3.24; B -0.05 3.47 -0.03", "strain energy of the fixed cell, eV": 0.4}}}, "compared": {"Ti-rich": {"lowest of these sites": {"r²SCAN": "Ti site", "PBEsol": "B site", "RPBE": "Ti site", "optB86b-vdW": "Ti site"}, "each route's highest saddle over the guest on its lowest site, eV": {"as an interstitial": {"r²SCAN": 10.38, "PBEsol": 10.06, "RPBE": 10.03, "optB86b-vdW": 9.86}, "by Ti vacancies": {"r²SCAN": 10.66, "PBEsol": 11.21, "RPBE": 10.11, "optB86b-vdW": 10.63}}, "lowest of these routes": {"r²SCAN": "as an interstitial", "PBEsol": "as an interstitial", "RPBE": "as an interstitial", "optB86b-vdW": "as an interstitial"}}, "B-rich": {"lowest of these sites": {"r²SCAN": "Ti site", "PBEsol": "Ti site", "RPBE": "Ti site", "optB86b-vdW": "Ti site"}, "each route's highest saddle over the guest on its lowest site, eV": {"as an interstitial": {"r²SCAN": 13.74, "PBEsol": 13.4, "RPBE": 13.14, "optB86b-vdW": 13.15}, "by Ti vacancies": {"r²SCAN": 7.29, "PBEsol": 7.77, "RPBE": 7.0, "optB86b-vdW": 7.34}}, "lowest of these routes": {"r²SCAN": "by Ti vacancies", "PBEsol": "by Ti vacancies", "RPBE": "by Ti vacancies", "optB86b-vdW": "by Ti vacancies"}}}, "notes_on_the_results": {"doubts": ["The route as an interstitial has doubts, which its own record lists.", "The route by Ti vacancies has doubts, which its own record lists."]}, "run_times": ["r²SCAN relaxation of the perfect supercell, in our DFT code (192 atoms): 76 s on 16 vCPUs (AMD EPYC).", "r²SCAN single points at the full cutoff, on the fine mesh with a search for lower electronic states, and on the coarse mesh, in our DFT code (192 atoms): 831 s on 16 vCPUs (Intel Xeon).", "single points in PBEsol, RPBE, optB86b-vdW, in our DFT code (192 atoms): 170 s on 8 vCPUs (AMD EPYC).", "relaxations of a reference crystal or molecule in each functional, in our DFT code, 8 runs (2 to 36 atoms): 6 to 49 s each on 8 vCPUs (AMD EPYC).", "a search for single sites' forms with the learned potential PET-OMat-S 1.0, which only proposes structures, 2 runs (192 atoms): 120 to 139 s each on 4 vCPUs (Intel Xeon).", "r²SCAN relaxations of one site, in our DFT code, 2 runs (192 atoms): 98 to 106 s each on 8 vCPUs (AMD EPYC 9755).", "r²SCAN single points at the full cutoff, on the fine mesh with a search for lower electronic states, and on the coarse mesh, in our DFT code, 7 runs (192 to 193 atoms): 32 to 35 s each on one H100.", "single points in PBEsol, RPBE, optB86b-vdW, in our DFT code, 3 runs (192 to 193 atoms): 10 to 31 s each on one H100.", "a search for forms and paths with the learned potential PET-OMat-S 1.0, which only proposes structures (193 atoms): 2,715 s on 8 vCPUs (AMD EPYC).", "a stretch of the search for the lowest path, which is many r²SCAN relaxations and elastic bands, in our DFT code, 2 runs (193 atoms): 307 to 486 s each on one H100.", "a search for forms and paths with the learned potential PET-MAD-S 1.6, which only proposes structures (193 atoms): 12,257 s on 8 vCPUs (AMD EPYC)."]}